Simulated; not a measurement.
{"material": "amorphous Si₈₆Ta₉Sc₅ oxynitride with 20% N", "family": "silicate, aluminate and oxynitride glasses", "design": {"Al": 0, "Mg": 0, "Sr": 0, "La": 0, "Y": 0, "Sc": 5, "Ta": 9, "Ti": 0, "nitrogen": 20}, "nominal_atomic_percent": {"Si": 30.32, "Ta": 3.17, "Sc": 1.76, "O": 51.8, "N": 12.95}, "method": "A learned potential (a NEP fitted to r²SCAN) cooled 16 melts of about 399 atoms from 4121 K at 7 K/ps in LAMMPS. Anions were kept from pairing in the melts, and any percentage of N in the name is of the anions. The densities and neighbours are the potential's, at 300 K, over the 16 that stayed amorphous. The mean coordination counts the anions around a cation, which lie within 2.75 Å of Sc, 2.1 Å of Si and 2.6 Å of Ta, or 0.1 Å more for nitrogen. The neighbours are counted in the same way. The rest are means over small cells, which the potential quenched faster. r²SCAN in the DFT code relaxed the atoms without spin, in a cell whose volume the potential had set, and HSE06 was run on the result. A gap lies between a cell's highest filled and lowest empty levels at Γ, so tail and defect states count. The formation energy is from the elements' crystals and O₂ and N₂ molecules, with no correction. The quench is many orders of magnitude faster than any real melt's, and the glass has no hydrogen or pores, so a deposited film may be denser or lighter. This composition may crystallise, unmix or lose nitrogen when it is really melted.", "check_against_measurements": {"summary": "This method's density was compared with 56 measurements on bulk silicate, aluminate and oxynitride glasses, of which 23 were new after the potential's last refit. It was 4% low on average and 11% low at worst, in the only glass with Ta, and a change between two glasses was off by 3.7% (root mean square). Only one glass had Ti, and every one with nitrogen also had Mg, Sr, Sc, Y or La. The number density is the same quantity over the known mean mass, so it has the same errors. No deposited film was compared, and nor was any gap, formation energy or coordination number.", "properties": {"density": {"bar": "met", "least_change_taken_as_resolved": "8%"}, "number density": {"bar": "met", "least_change_taken_as_resolved": "8%"}}}, "density_g_per_cm3": {"mean": 2.978, "standard_error": 0.016}, "atoms_per_nm3": {"mean": 71.285, "standard_error": 0.337}, "mean_coordination": {"mean": 4.143, "standard_error": 0.007}, "formation_energy_ev_per_atom": {"mean": -2.509, "standard_error": 0.013}, "r2scan_gap_ev": {"mean": 3.097, "standard_error": 0.156}, "hse06_gap_ev": {"mean": 4.101, "standard_error": 0.158}, "each_glass_density_g_per_cm3": [3.004, 2.998, 2.853, 3.006, 3.021, 2.926, 2.98, 3.014, 3.047, 2.882, 3.05, 2.892, 2.939, 3.05, 2.964, 3.02], "neighbours": {"Sc": {"O": {"number": 3.902, "distance_angstrom": 2.139}, "N": {"number": 1.054, "distance_angstrom": 2.206}}, "Si": {"O": {"number": 2.979, "distance_angstrom": 1.632}, "N": {"number": 1.024, "distance_angstrom": 1.731}}, "Ta": {"O": {"number": 3.35, "distance_angstrom": 1.975}, "N": {"number": 1.685, "distance_angstrom": 2.032}}}, "small_cells": {"asked": 6, "relaxed": 6, "with_hse06": 6, "whose_relaxation_ended_early": 0, "with_crystalline_order": 0}, "run_times": ["a learned potential's quench at 7 K/ps in LAMMPS, 4 melts to a run, 4 runs (397 to 400 atoms): 3,427 to 4,502 s each on 4 vCPUs (AMD EPYC).", "a learned potential's quench of 6 small cells in LAMMPS (79 atoms): 339 s on 4 vCPUs (AMD EPYC).", "r²SCAN relaxation, 6 runs (77 to 79 atoms): 27 to 82 s each on 16 vCPUs (AMD EPYC).", "r²SCAN single point, 6 runs (77 to 79 atoms): 6 to 14 s each on 16 vCPUs (AMD EPYC, Intel Xeon).", "HSE06 single point, 6 runs (77 to 79 atoms): 15 to 25 s each on 16 vCPUs (AMD EPYC, Intel Xeon)."]}